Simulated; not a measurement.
{"formula": "LaSi2P6", "space_group": "Cmc2_1", "property": "Bader charges", "method": {"name": "r²SCAN, with Bader's analysis of the density", "program": "our DFT code", "known_error": "In our tests on over 100 crystals, our DFT code's and VASP's mean charges of an element differed by 0.01 e in the median, and by about 0.3 e at most, in perchlorates, where our DFT code's match a calculation with all the electrons."}, "notes": ["Sites are numbered by element in the order of the structure's list, and are given only where an element's atoms differ by 0.05 e or more.", "A Bader charge is not an oxidation state: in a salt it's usually smaller, and in an alloy it also counts how the atoms share the space.", "Our own script averages the atoms' charges, and gives any maximum of the density on a bond between two like atoms of a non-metal or metalloid to those atoms."], "values": {"mean_charges_e": {"La": 1.8, "Si": 2.08, "P": -0.99}, "charges_of_unlike_sites_e": {"Si1": 2.14, "Si2": 2.1, "Si3": 2.06, "Si4": 2.03, "P1": -1.6, "P2": -0.17, "P3": -1.02, "P4": -1.62, "P5": -0.56, "P6": -0.4, "P7": -0.15, "P8": -1.09, "P9": -1.12, "P10": -1.17, "P11": -0.65, "P12": -0.64, "P13": -0.95, "P14": -1.57, "P15": -1.54, "P16": -0.99}, "mean_basin_volumes_Å3": {"La": 22.1, "Si": 8.7, "P": 24.9}}, "structure": {"cell": {"a": 10.183, "b": 28.373, "c": 10.474}, "sites": [["La", "4a", 0, 0.0413, 0], ["La", "4a", 0, 0.234, 0.4611], ["La", "4a", 0, 0.31, 0.9804], ["La", "4a", 0, 0.4187, 0.575], ["Si", "8b", 0.1608, 0.0807, 0.3981], ["Si", "8b", 0.1707, 0.4336, 0.2164], ["Si", "8b", 0.1712, 0.1785, 0.1899], ["Si", "8b", 0.1772, 0.1649, 0.8569], ["P", "4a", 0, 0.0429, 0.2981], ["P", "4a", 0, 0.0774, 0.7182], ["P", "4a", 0, 0.1554, 0.7239], ["P", "4a", 0, 0.2267, 0.1732], ["P", "4a", 0, 0.3173, 0.6979], ["P", "4a", 0, 0.3455, 0.3666], ["P", "4a", 0, 0.4257, 0.9362], ["P", "4a", 0, 0.4683, 0.113], ["P", "8b", 0.1537, 0.0478, 0.5964], ["P", "8b", 0.1553, 0.3547, 0.223], ["P", "8b", 0.1604, 0.458, 0.8238], ["P", "8b", 0.1653, 0.2669, 0.6898], ["P", "8b", 0.1995, 0.4707, 0.4014], ["P", "8b", 0.2035, 0.156, 0.3953], ["P", "8b", 0.2053, 0.1233, 0.0386], ["P", "8b", 0.2063, 0.2415, 0.8851]], "relaxed_in": "r²SCAN", "starting_structure": "a calculated one from the Materials Project"}, "ground_state": {"method": "r²SCAN", "program": "our DFT code", "energy_above_hull_meV_per_atom": 0, "magnetic_order": "none"}, "notes_on_the_results": {"notes": ["The remaining notes are on the crystal's structure and ground state.", "At its size, the gap in r²SCAN is typically 20 to 40% too narrow, by our tests, and can be under half the real one."]}, "run_times": {"this_property": ["Our DFT code, r²SCAN single point with Bader charges (72 atoms, 36 k-points): 1.9 min on 16 vCPUs (AMD EPYC)."]}}